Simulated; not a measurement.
{"formula": "Gd3NbO7", "space_group": "C222_1", "property": "magnetic ground state among collinear orders", "method": {"name": "r²SCAN", "program": "dft", "known_error": "On compounds whose moments are Gd's in our tests, it told rightly whether a magnet has a net moment or is an antiferromagnet in 74 of 88, and gave a net moment to 14 of the 68 antiferromagnets."}, "notes": ["The moments are spins alone, and a site's is that within a sphere whose radius is about 0.4 of its atom's shortest bond.", "A label such as Gd1 counts that element's sites, in the structure's order.", "In a wide-gap oxide of Ti, V, Nb, Ta, Mo or W, the gap in r²SCAN is typically 0 to 15% below the measured edge of absorption, by our tests."], "caution": "Some of these results are doubtful; see the notes after them.", "structure": {"cell": {"a": 7.601, "b": 10.618, "c": 7.522}, "sites": [["Gd", "4a", 0.0349, 0, 0], ["Gd", "8c", 0.2324, 0.2685, 0.7593], ["Nb", "4a", 0.5024, 0, 0], ["O", "4b", 0, 0.1288, 0.25], ["O", "4b", 0, 0.5653, 0.25], ["O", "4b", 0, 0.8612, 0.25], ["O", "8c", 0.1762, 0.3729, 0.0439], ["O", "8c", 0.204, 0.3778, 0.4771]], "relaxed_in": "r²SCAN", "starting_structure": "a calculated one from the Materials Project"}, "values": {"magnetic_order": "antiferromagnetic", "kind_of_order_is_decided_in_this_method": false, "net_moment_μB_per_formula_unit": 0.0, "site_moments_μB": {"Gd1": [6.87, -6.87], "Gd2": [6.83, -6.83]}, "list_of_orders": [{"order": "the ground state's order (spins opposed in all of the Gd2–Gd2 pairs at 3.54 Å, none of the Gd1–Gd2 pairs at 3.60 Å and all at 3.70 Å)", "energy_meV_per_magnetic_atom": -3.0}, {"order": "spins opposed in all of the Gd2–Gd2 pairs at 3.54 Å, all of the Gd1–Gd2 pairs at 3.60 Å and all at 3.70 Å", "energy_meV_per_magnetic_atom": -2.9}, {"order": "spins opposed in all of the Gd2–Gd2 pairs at 3.54 Å, all of the Gd1–Gd2 pairs at 3.60 Å and none at 3.70 Å", "energy_meV_per_magnetic_atom": -2.8}, {"order": "parallel spins", "energy_meV_per_magnetic_atom": 0}]}, "ground_state": {"method": "r²SCAN", "program": "dft", "energy_above_hull_meV_per_atom": 0}, "notes_on_the_results": {"notes": ["By their coarse meshes of k-points, the list's energies can be several meV off.", "The magnetic order is undecided, since the lowest states are too close to rank with confidence. One of them has a net moment of 7.0 μB per formula unit, and the values are for another. Spins are opposed in all of the Gd2–Gd2 pairs at 3.54 Å and in none of the Gd1–Gd2 pairs at 3.60 Å.", "This is the lowest state found from 18 collinear starts. The list's distances and energies, per Gd, are from rougher runs with fewer k-points, on the structure relaxed from parallel spins. With the full k-points, and relaxed only where that promised a gain, this state lies 2.9 meV per Gd below parallel spins. The gap depends on the order: in r²SCAN and on the same k-points, another state, with a net moment of 7.0 μB per formula unit, has a gap that is 0.16 eV narrower. The list leaves out further states, from −2.5 up."]}}